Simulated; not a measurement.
{"material": "amorphous SiO₂/largely crystalline HfO₂ with an oxide layer of 75% Zr and 25% Pm", "family": "dipole layers between amorphous silica and largely crystalline hafnia", "design": {"dopant": "Zr", "codopant": "Pm", "share": 25}, "added_cations_1e14_per_cm2": {"Pm": 1.81, "Zr": 5.44}, "method": "Learned potentials made this structure. NEP89 quenched the two films, and PET-MAD relaxed them, and then, with every mass set to 25 u, melted the middle of the stack at 5000 K, held it at 3200 K for 4.5 ps, cooled it to 1400 K in 9 ps and then to 100 K, and relaxed it. r²SCAN in our DFT code at 500 eV (PAW, Γ point, dipole correction) then relaxed it for up to 12 steps, towards 0.12 eV/Å. Atoms tagged 0 stayed where the potentials put them, and those tagged 2 moved as one body. The undoped stacks' and crystalline oxides' values were calculated beforehand in our DFT code, with the same PAW files. A threshold shift is the vacuum step of a blank, which is the same stack with a layer of HfO₂, less this stack's. The learned potential is poor for open 4f shells, so it melted La in place of Pm, and only the DFT relaxation tells the two apart. There Pm is trivalent, with its 4f electrons held in the core, so their levels are left out of the gap.", "check_against_measurements": "This method missed its check: for six elements, differences between mean shifts were 0.32 V off, where 0.25 was allowed and predicting no change gives 0.44. That supports a large change's direction, and not its size. The other quantities are unchecked. No measured shift was compared for Pm. No measured shift was compared for Zr.", "limits": "There is no silicon channel, gate metal or fixed charge, and the layer was put at the interface by hand. The potentials have no explicit long-range electrostatics. PET-MAD's energies favour large dipoles more than r²SCAN's do, so it probably exaggerates differences between layers. The slab's free faces can set its gap. The melt's height is fixed by an assumed volume for each oxide, which the added thickness mostly repeats.", "note": "This is one small glass. Its step scatters from glass to glass by 0.6 to 1.2 V, depending on the layer, so only the mean of many is a prediction. A state's shares are as our DFT code divides it among the atoms, and another division would give other shares.", "caution": "Some of these results are doubtful; see the notes after them.", "zero_of_the_shifts": "The blank only adds HfO₂ to HfO₂, which should shift nothing, yet its vacuum step lies 0.26 ± 0.05 V from that of the stack with no layer, for an unknown cause. So the zero of these shifts is unsure by about that much, and those from the blank were mostly more negative than the measured ones. This layer's mean shift is negative from the blank and positive from the stack with no layer, so the calculation doesn't show which way it moves a threshold.", "threshold_shift_of_all_cells_V": {"mean": -0.224, "standard_error": 0.069, "cells": 126, "mean_from_the_stack_with_no_layer": 0.037}, "r2SCAN": {"vacuum_step_hafnia_less_silica_eV": -1.085, "slab_gap_eV": 3.688, "highest_filled_state_shares": {"O": 0.95, "Si": 0.04, "Hf": 0.01, "Zr": 0.0, "Pm": 0.0}, "lowest_empty_state_shares": {"O": 0.39, "Si": 0.0, "Hf": 0.15, "Zr": 0.46, "Pm": 0.0}, "threshold_shift_V": -0.333, "largest_force_left_eV_per_angstrom": 0.113, "dopants": {"Pm": {"effective_coordination_number": 4.25, "oxygen_bond_angstrom": 2.286, "share_of_its_oxygens_on_Si": 0.89, "share_of_its_oxygens_on_Hf": 0.22}, "Zr": {"effective_coordination_number": 5.35, "oxygen_bond_angstrom": 2.092, "share_of_its_oxygens_on_Si": 0.34, "share_of_its_oxygens_on_Hf": 0.72}}, "Si_O_Si_bridges": 39, "oxygens_on_one_Si": 18, "O_O_bonds": 0}, "structure_from_the_learned_potentials": {"cell_angstrom": [10.5, 10.5, 29.0], "elements": "O O O O O O Si O O O O O Si Si O O Si O O Si O O Si Si O O O Si O Si Si O O O O O Si O O O Si O O Si Si Si O Si Si Si Si Si O O Si Si O O O O O Si O O Si O O O O O O O Hf O Hf Hf O Hf Hf Hf O Hf O O O O O O O Hf Hf O Hf Hf O O O O Hf O O O Hf O O O O Hf O O O O O Hf O O O Hf Hf Hf O Hf O O O Hf Hf O O O O O O O O O O Hf Hf O O O Hf O O Zr O O O Zr O Zr Pm O Pm Zr O O O Zr O Zr O O O O O", "tags": "11011101000011110100001111110101011001101010001011111001111110011000000121112121222212212121211121221121211211122111211112222122112212222121112211111111111111111111111", "positions_angstrom": [[1.513, 1.03, 16.488], [1.57, 5.966, 14.08], [5.738, 10.232, 6.158], [6.351, 9.855, 14.283], [10.068, 7.597, 14.468], [4.145, 0.304, 10.765], [6.43, 6.566, 7.386], [0.44, 5.605, 11.206], [1.25, 0.537, 7.271], [0.655, 1.933, 5.151], [3.642, 8.702, 6.596], [6.142, 5.999, 8.908], [6.318, 3.272, 13.154], [4.968, 6.532, 9.879], [10.061, 1.352, 8.94], [4.631, 7.005, 13.09], [0.728, 7.141, 7.787], [2.265, 1.859, 9.324], [9.621, 7.134, 5.24], [8.644, 1.46, 8.125], [10.139, 5.967, 7.545], [3.02, 0.403, 5.478], [3.284, 2.725, 13.532], [8.975, 10.144, 11.555], [7.22, 7.165, 12.941], [8.492, 1.123, 11.101], [8.397, 6.365, 10.794], [2.514, 5.217, 15.217], [0.461, 9.756, 5.045], [5.966, 6.448, 13.739], [0.999, 1.764, 8.308], [4.144, 5.398, 10.592], [2.16, 6.698, 7.135], [0.942, 7.509, 9.373], [6.837, 3.188, 11.595], [4.944, 6.432, 6.672], [1.363, 0.512, 5.655], [7.723, 2.441, 9.06], [7.842, 9.036, 11.17], [7.773, 0.113, 7.899], [3.245, 0.419, 9.472], [8.379, 9.39, 5.729], [8.056, 9.152, 15.946], [7.14, 9.61, 6.786], [4.124, 10.233, 6.536], [3.674, 7.267, 7.307], [4.856, 2.576, 13.187], [10.28, 2.947, 6.136], [9.419, 5.231, 11.461], [7.394, 7.492, 11.378], [1.18, 8.767, 10.426], [8.04, 2.625, 10.66], [10.409, 1.754, 18.408], [0.056, 8.493, 7.192], [9.87, 8.713, 5.739], [6.501, 8.772, 15.543], [10.323, 9.575, 10.851], [9.21, 3.752, 10.759], [7.272, 2.273, 14.019], [3.641, 6.199, 15.798], [0.302, 2.077, 14.586], [9.252, 5.818, 6.188], [8.962, 2.128, 6.674], [5.846, 7.592, 10.784], [1.404, 0.902, 14.847], [9.746, 4.379, 5.544], [3.961, 7.389, 8.902], [6.796, 8.162, 7.449], [7.65, 5.815, 6.594], [4.055, 0.388, 8.029], [0.745, 3.134, 7.451], [2.099, 9.768, 9.543], [5.136, 6.617, 22.424], [1.324, 4.885, 16.328], [3.495, 8.14, 16.385], [10.324, 3.112, 19.902], [5.135, 2.733, 23.898], [6.923, 8.301, 19.83], [3.385, 4.029, 23.528], [1.688, 0.458, 18.487], [1.636, 2.734, 23.9], [6.887, 9.28, 23.525], [10.386, 0.25, 22.139], [6.885, 2.779, 21.943], [6.969, 9.739, 18.397], [5.138, 7.985, 23.896], [5.135, 10.425, 23.95], [3.447, 1.593, 18.354], [3.384, 2.778, 21.943], [1.606, 5.518, 18.477], [3.386, 9.28, 23.525], [8.602, 1.647, 20.24], [6.883, 4.029, 23.528], [8.574, 0.453, 18.537], [6.792, 1.674, 18.289], [10.486, 7.038, 18.281], [3.386, 0.251, 22.136], [6.197, 4.816, 13.715], [8.634, 6.615, 22.426], [10.389, 8.03, 21.939], [10.27, 9.655, 18.041], [8.854, 1.152, 16.458], [10.386, 9.277, 23.527], [1.668, 1.638, 20.248], [3.387, 5.502, 22.138], [3.283, 8.801, 14.473], [5.141, 1.601, 20.268], [1.635, 6.615, 22.423], [10.31, 4.381, 18.228], [9.13, 3.971, 15.702], [8.576, 4.181, 20.012], [8.636, 7.984, 23.896], [8.635, 10.426, 23.955], [6.852, 3.027, 19.794], [1.602, 4.168, 20.001], [5.133, 4.157, 20.126], [10.386, 2.777, 21.946], [1.459, 8.137, 13.877], [10.386, 8.325, 19.84], [3.39, 3.002, 19.819], [3.24, 9.568, 18.051], [5.137, 1.366, 22.425], [3.387, 8.028, 21.941], [1.635, 5.175, 23.951], [5.135, 5.175, 23.952], [5.128, 5.604, 18.702], [1.636, 1.365, 22.427], [8.637, 2.735, 23.9], [9.149, 5.094, 13.052], [2.814, 1.25, 14.095], [8.632, 5.175, 23.954], [6.884, 5.501, 22.138], [1.674, 6.857, 20.223], [6.889, 8.03, 21.94], [1.635, 7.984, 23.894], [6.888, 0.253, 22.137], [1.636, 10.425, 23.953], [3.304, 8.274, 19.825], [10.385, 4.029, 23.529], [1.594, 9.452, 19.963], [5.083, 6.871, 20.297], [8.638, 6.886, 20.186], [8.638, 1.367, 22.428], [10.383, 5.502, 22.14], [1.908, 8.391, 11.857], [5.164, 0.307, 18.541], [2.408, 3.152, 12.278], [0.836, 9.971, 14.418], [8.983, 6.414, 16.463], [8.053, 0.573, 14.63], [1.485, 8.018, 16.184], [9.953, 8.192, 16.461], [4.555, 9.271, 12.528], [6.786, 6.96, 18.337], [2.149, 4.398, 10.545], [9.964, 5.516, 14.776], [3.44, 6.99, 18.245], [5.299, 9.204, 16.574], [9.05, 10.278, 13.157], [8.508, 5.658, 18.432], [8.711, 9.442, 20.064], [10.287, 2.66, 16.459], [5.056, 9.387, 19.97], [3.412, 4.472, 18.31], [3.138, 3.819, 14.73], [6.205, 7.198, 15.213], [6.798, 4.466, 18.223]]}, "structure_after_r2SCAN": {"cell_angstrom": [10.5, 10.5, 29.0], "elements": "O O O O O O Si O O O O O Si Si O O Si O O Si O O Si Si O O O Si O Si Si O O O O O Si O O O Si O O Si Si Si O Si Si Si Si Si O O Si Si O O O O O Si O O Si O O O O O O O Hf O Hf Hf O Hf Hf Hf O Hf O O O O O O O Hf Hf O Hf Hf O O O O Hf O O O Hf O O O O Hf O O O O O Hf O O O Hf Hf Hf O Hf O O O Hf Hf O O O O O O O O O O Hf Hf O O O Hf O O Zr O O O Zr O Zr Pm O Pm Zr O O O Zr O Zr O O O O O", "tags": "11011101000011110100001111110101011001101010001011111001111110011000000121112121222212212121211121221121211211122111211112222122112212222121112211111111111111111111111", "positions_angstrom": [[1.305, 0.77, 16.377], [1.468, 5.847, 13.991], [5.738, 10.232, 6.158], [6.11, 9.612, 14.159], [9.919, 7.439, 14.386], [4.119, 0.192, 10.773], [6.43, 6.566, 7.386], [0.453, 5.471, 11.019], [1.25, 0.537, 7.271], [0.655, 1.933, 5.151], [3.642, 8.702, 6.596], [6.142, 5.999, 8.908], [6.206, 3.152, 13.067], [4.932, 6.478, 9.858], [10.063, 1.359, 8.942], [4.565, 6.814, 12.98], [0.728, 7.141, 7.787], [2.276, 1.867, 9.322], [9.621, 7.134, 5.24], [8.644, 1.46, 8.125], [10.139, 5.967, 7.545], [3.02, 0.403, 5.478], [3.176, 2.602, 13.477], [8.922, 10.068, 11.53], [7.176, 7.018, 12.904], [8.439, 1.034, 11.043], [8.388, 6.289, 10.741], [2.374, 5.074, 15.132], [0.461, 9.756, 5.045], [5.895, 6.291, 13.651], [0.999, 1.764, 8.308], [4.092, 5.305, 10.486], [2.16, 6.698, 7.135], [0.92, 7.518, 9.364], [6.766, 3.09, 11.529], [4.944, 6.432, 6.672], [1.363, 0.512, 5.655], [7.674, 2.408, 9.028], [7.839, 8.923, 11.132], [7.773, 0.113, 7.899], [3.245, 0.39, 9.475], [8.379, 9.39, 5.729], [7.828, 8.974, 15.869], [7.14, 9.61, 6.786], [4.124, 10.233, 6.536], [3.674, 7.267, 7.307], [4.726, 2.515, 13.054], [10.28, 2.947, 6.136], [9.434, 5.137, 11.338], [7.369, 7.394, 11.352], [1.17, 8.765, 10.401], [7.992, 2.546, 10.623], [10.182, 1.501, 18.29], [0.056, 8.493, 7.192], [9.87, 8.713, 5.739], [6.286, 8.572, 15.455], [10.317, 9.536, 10.899], [9.166, 3.654, 10.7], [7.093, 2.107, 13.942], [3.498, 6.03, 15.757], [0.279, 2.019, 14.501], [9.252, 5.818, 6.188], [8.962, 2.128, 6.674], [5.8, 7.528, 10.792], [1.312, 0.776, 14.73], [9.746, 4.379, 5.544], [3.961, 7.389, 8.902], [6.796, 8.162, 7.449], [7.65, 5.815, 6.594], [4.055, 0.388, 8.029], [0.745, 3.134, 7.451], [2.046, 9.794, 9.512], [4.889, 6.323, 22.3], [1.139, 4.751, 16.201], [3.281, 7.961, 16.308], [10.088, 2.853, 19.782], [4.888, 2.439, 23.774], [6.686, 8.027, 19.714], [3.138, 3.735, 23.404], [1.444, 0.198, 18.377], [1.389, 2.439, 23.776], [6.64, 8.986, 23.401], [10.139, -0.044, 22.015], [6.638, 2.485, 21.819], [6.73, 9.483, 18.319], [4.891, 7.691, 23.772], [4.888, 10.131, 23.826], [3.202, 1.346, 18.248], [3.136, 2.484, 21.819], [1.371, 5.274, 18.388], [3.139, 8.985, 23.401], [8.357, 1.37, 20.113], [6.636, 3.735, 23.404], [8.336, 0.19, 18.415], [6.56, 1.418, 18.143], [10.309, 6.812, 18.144], [3.139, -0.043, 22.012], [6.154, 4.673, 13.665], [8.386, 6.321, 22.302], [10.142, 7.735, 21.815], [10.036, 9.421, 17.934], [8.662, 0.952, 16.315], [10.139, 8.983, 23.403], [1.421, 1.365, 20.134], [3.14, 5.208, 22.014], [3.154, 8.588, 14.377], [4.913, 1.329, 20.148], [1.388, 6.321, 22.299], [10.099, 4.126, 18.097], [8.971, 3.78, 15.58], [8.333, 3.908, 19.859], [8.389, 7.69, 23.772], [8.388, 10.132, 23.831], [6.608, 2.755, 19.659], [1.361, 3.901, 19.899], [4.893, 3.885, 19.985], [10.139, 2.483, 21.822], [1.308, 8.022, 13.781], [10.15, 8.056, 19.728], [3.145, 2.742, 19.7], [3.032, 9.333, 17.972], [4.89, 1.072, 22.301], [3.14, 7.734, 21.817], [1.388, 4.881, 23.827], [4.888, 4.881, 23.828], [4.879, 5.335, 18.562], [1.388, 1.071, 22.303], [8.39, 2.44, 23.776], [9.177, 4.991, 12.93], [2.766, 1.125, 14.067], [8.385, 4.881, 23.83], [6.637, 5.207, 22.014], [1.428, 6.582, 20.124], [6.642, 7.736, 21.816], [1.388, 7.689, 23.77], [6.641, -0.041, 22.013], [1.389, 10.13, 23.829], [3.066, 8.015, 19.728], [10.138, 3.735, 23.405], [1.353, 9.184, 19.847], [4.841, 6.583, 20.17], [8.41, 6.605, 20.041], [8.39, 1.072, 22.304], [10.136, 5.207, 22.016], [1.947, 8.339, 11.791], [4.924, 0.036, 18.433], [2.27, 3.011, 12.244], [0.765, 9.887, 14.163], [8.773, 6.213, 16.347], [7.781, 0.38, 14.552], [1.288, 7.944, 16.061], [9.736, 7.987, 16.363], [4.373, 9.039, 12.465], [6.542, 6.706, 18.209], [2.175, 4.24, 10.535], [9.859, 5.334, 14.706], [3.178, 6.752, 18.145], [5.09, 9.026, 16.479], [8.903, 10.189, 13.138], [8.252, 5.385, 18.282], [8.479, 9.171, 19.948], [10.095, 2.444, 16.344], [4.82, 9.106, 19.866], [3.159, 4.216, 18.195], [3.033, 3.684, 14.681], [6.062, 6.996, 15.148], [6.555, 4.206, 18.091]]}, "notes_on_the_results": {"known_limit": "Where our DFT code holds a lanthanide's 4f shell in the core, it uses pslibrary's PAW files with an added f projector. That projector was set by agreement with VASP, so a repeat in VASP isn't wholly independent. "}, "run_times": ["melt and quench of 2 cells with the learned potential PET-MAD, 64 runs (167 atoms): 2,367 to 5,759 s each on 4 vCPUs (AMD EPYC, Intel Xeon).", "r²SCAN relaxation in our DFT code, 127 runs (167 atoms): 127 to 958 s each on 16 vCPUs (AMD EPYC, Intel Xeon).", "HSE06 single point in our DFT code, 4 runs (167 atoms): 510 to 1,216 s each on 16 vCPUs (AMD EPYC, Intel Xeon)."]}